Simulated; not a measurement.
{"material": "amorphous Ge₃₀Se₄₂Te₂₈", "family": "selector and phase-change alloys", "design": {"base": "Se", "second": "Te", "second_percent": 28, "third": "Ge", "third_percent": 30, "fourth": null, "fourth_percent": 0}, "nominal_atomic_percent": {"Ge": 30.0, "Se": 42.0, "Te": 28.0}, "method": "One cell of this glass, which learned potentials quenched from the melt and DFT then relaxed. One cell's values scatter about the glass's. The melts were cooled under a load, which was chosen to bring six trial glasses near their measured densities. So fast a quench leaves more disorder than a real glass has, and the composition may really crystallise or unmix. VASP then calculated the cells in r²SCAN+rVV10 at one k-point, without spin. A cell counts as relaxed if no force is over 0.15 eV/Å. A learned potential proposes how the ions follow a strain or a field, and directions in which it slides are pinned. That can leave one cell's modulus a fifth too high. The moduli are Voigt's averages, an upper bound. Neighbours are counted within 0.4 Å of the sum of their covalent radii but not across four-membered rings, and their means are over the atoms. The mean bond length averages each kind of bond's median. The formation energy is from the elements' crystals and molecules, whose runs had their own cutoff and k-meshes, with no correction. The electrons' responses are plain r²SCAN's. The spectrum is of independent electrons on a finer mesh, with the empty bands raised by HSE06's shift. Tauc's line is fitted where α is 100,000 to 400,000 per cm. The index is at 1550 nm, from that spectrum alone. The index leaves out the defects' absorption, below the Tauc gap or under 0.25 eV in r²SCAN. A nearly gapless cell's index can be a fifth from the others'.", "check_against_measurements": {"summary": "Against measurements on chalcogenide films and glasses, this method's mean error, and its root-mean-square error in a change, were: density 3% low and 4% (32 cases, and 1 with no value); Young's modulus 14% low and 20% (32 cases); index 7% high and 11% (18 cases); dielectric constant κ 4% high and 24% (8 cases, and 2 with no value); Tauc gap 22% low and 29% (27 cases). Over amorphous materials of all sorts, they were 1% high and 2% for 50 bond lengths, and 1% high and 13% for 53 coordination numbers. Between like materials the Tauc gap did no better than predicting no change. There were too few cases to judge dielectric constant κ. No formation energy or thermal conductivity was compared.", "properties": {"density": {"bar": "met", "least_change_taken_as_resolved": "10%"}, "Young's modulus": {"bar": "missed, with an error in a change of 20%, against a bar of 13% and 44% for predicting no change", "least_change_taken_as_resolved": "22%"}, "refractive index": {"bar": "missed, with an error in a change of 11%, against a bar of 3.5% and 22% for predicting no change", "least_change_taken_as_resolved": "13%"}, "mean bond length": {"bar": "missed, with an error in a change of 2.7% among films, against a bar of 2% and 22% for predicting no change", "least_change_taken_as_resolved": "4%"}, "mean coordination number": {"bar": "missed, with an error in a change of 13% (15% among films), against a bar of 10% and 69% for predicting no change", "least_change_taken_as_resolved": "17%"}}, "failed": {"Tauc gap, between like materials": "an error in a change of 29%, against a bar of 9% and 24% for predicting no change"}}, "atoms_in_the_cell": {"Ge": 30, "Se": 42, "Te": 28}, "density_g_per_cm3": 4.678, "youngs_modulus_gpa": 17.892, "mean_coordination": 2.6, "mean_bond_length_angstrom": 2.485, "formation_energy_ev_per_atom": -0.095, "static_dielectric_constant": 15.094, "refractive_index": 3.125, "tauc_gap_ev": 0.969, "bulk_modulus_gpa": 13.872, "shear_modulus_gpa": 6.962, "electronic_dielectric_constant": 8.825, "hse06_gap_between_levels_at_gamma_ev": 0.786, "failures": [], "structure_from_the_learned_potential": {"cubic_cell_side_angstrom": 14.685, "positions_angstrom": {"Ge": [[2.922, 0.939, 0.841], [4.304, 1.285, 8.977], [2.918, 12.24, 3.005], [10.71, 10.172, 3.04], [6.422, 7.205, 14.241], [2.627, 8.257, 9.669], [13.731, 9.088, 9.577], [5.61, 7.57, 5.975], [4.023, 10.693, 11.341], [5.048, 4.968, 8.791], [10.073, 3.645, 11.434], [2.156, 12.419, 13.923], [11.759, 3.644, 3.689], [0.753, 5.07, 7.911], [12.218, 5.567, 6.843], [6.907, 0.56, 1.034], [12.831, 1.007, 11.733], [8.902, 5.236, 5.269], [9.789, 0.107, 10.622], [0.334, 9.902, 12.197], [2.43, 5.605, 4.014], [3.927, 6.131, 1.0], [12.357, 12.552, 5.399], [12.179, 9.029, 6.261], [9.709, 8.616, 0.496], [1.015, 2.233, 10.401], [0.411, 3.066, 2.508], [10.384, 1.095, 14.288], [0.508, 14.296, 3.746], [8.634, 1.832, 3.857]], "Se": [[2.0, 3.129, 0.742], [10.23, 5.372, 3.316], [12.465, 3.391, 5.931], [8.664, 4.637, 9.772], [6.113, 13.662, 2.669], [10.09, 9.348, 5.167], [8.321, 3.007, 5.882], [8.761, 2.167, 12.716], [0.085, 0.059, 10.844], [4.298, 4.776, 2.89], [7.288, 2.65, 2.084], [5.232, 5.149, 13.986], [2.925, 12.745, 11.68], [13.305, 4.544, 2.07], [13.321, 7.125, 5.421], [13.939, 1.016, 2.318], [0.703, 2.571, 8.131], [4.236, 9.933, 9.1], [2.549, 8.861, 12.112], [1.587, 6.38, 0.453], [10.155, 9.348, 12.958], [8.691, 10.345, 1.783], [13.184, 5.445, 8.982], [11.348, 14.019, 12.549], [6.33, 8.13, 12.006], [8.528, 6.549, 0.453], [9.942, 6.218, 7.178], [11.703, 12.363, 3.095], [13.759, 10.747, 6.03], [14.437, 11.25, 10.373], [8.747, 14.039, 0.199], [13.778, 7.954, 11.706], [6.387, 6.837, 8.141], [11.585, 8.913, 8.59], [10.888, 1.483, 3.18], [11.809, 8.571, 1.659], [0.3, 10.906, 14.306], [0.809, 8.425, 8.136], [0.55, 12.1, 2.793], [1.289, 3.593, 4.668], [3.329, 2.21, 10.972], [1.186, 14.496, 14.375]], "Te": [[5.046, 1.017, 13.977], [4.567, 3.104, 7.108], [7.183, 6.769, 4.115], [5.28, 13.987, 6.29], [4.207, 11.962, 0.761], [8.226, 9.559, 8.732], [6.845, 12.918, 8.434], [10.148, 13.018, 6.713], [13.154, 2.658, 13.682], [6.641, 0.564, 9.957], [2.988, 14.024, 7.91], [14.031, 14.443, 6.041], [11.413, 5.52, 12.595], [3.13, 6.751, 6.222], [7.986, 14.019, 4.41], [11.504, 2.153, 9.759], [3.117, 0.212, 3.538], [4.932, 8.479, 1.237], [8.942, 11.528, 10.393], [9.643, 7.337, 11.447], [5.709, 10.242, 5.814], [6.309, 10.593, 12.581], [3.08, 10.588, 5.007], [2.807, 5.644, 10.09], [1.271, 7.541, 2.683], [0.147, 4.119, 11.981], [11.302, 12.82, 9.2], [6.39, 4.151, 10.899]]}}, "structure_relaxed_by_dft": {"cubic_cell_side_angstrom": 14.765, "positions_angstrom": {"Ge": [[3.033, 0.694, 0.87], [4.327, 1.179, 9.022], [2.813, 12.457, 3.268], [10.834, 10.382, 3.103], [6.761, 7.568, 14.462], [2.707, 8.394, 9.635], [13.838, 9.086, 9.492], [5.579, 7.497, 5.983], [3.985, 10.796, 11.514], [4.982, 4.838, 8.733], [9.955, 3.525, 11.421], [1.926, 12.56, 14.031], [11.891, 3.706, 3.676], [0.741, 5.115, 7.88], [12.303, 5.659, 6.867], [6.906, 0.613, 0.93], [12.788, 0.966, 11.676], [8.992, 5.266, 5.282], [9.662, 14.72, 10.731], [0.272, 9.914, 12.21], [2.561, 5.526, 3.846], [4.16, 6.28, 0.875], [12.272, 12.7, 5.578], [12.134, 9.147, 6.339], [10.061, 8.712, 0.566], [1.011, 2.193, 10.377], [0.476, 3.016, 2.368], [10.428, 1.095, 14.294], [0.427, 14.439, 4.057], [8.653, 1.912, 3.803]], "Se": [[1.962, 3.002, 0.585], [10.373, 5.465, 3.368], [12.611, 3.502, 5.929], [8.51, 4.661, 9.888], [6.084, 13.866, 2.639], [10.083, 9.517, 5.189], [8.36, 3.05, 5.861], [8.702, 1.999, 12.706], [14.718, 0.054, 10.702], [4.417, 4.739, 2.663], [7.342, 2.71, 2.008], [5.59, 5.553, 13.899], [2.719, 12.754, 11.775], [13.406, 4.508, 1.99], [13.381, 7.298, 5.493], [13.992, 1.01, 2.513], [0.738, 2.622, 8.115], [4.413, 10.075, 9.282], [2.536, 8.883, 12.085], [1.841, 6.532, 0.313], [10.952, 8.987, 13.149], [8.943, 10.537, 1.657], [13.266, 5.464, 9.017], [11.387, 14.05, 12.617], [7.184, 8.921, 12.502], [8.765, 6.723, 0.671], [10.012, 6.227, 7.221], [11.72, 12.593, 3.241], [13.694, 10.894, 6.203], [14.505, 11.25, 10.36], [8.871, 14.16, 0.359], [13.955, 7.9, 11.594], [6.32, 6.752, 8.187], [11.575, 8.934, 8.664], [10.941, 1.553, 3.225], [12.077, 8.781, 1.844], [0.175, 10.874, 14.338], [0.913, 8.51, 8.056], [0.442, 12.268, 3.052], [1.314, 3.619, 4.54], [3.325, 2.077, 11.016], [1.097, 14.694, 14.272]], "Te": [[5.198, 1.068, 13.85], [4.507, 2.963, 7.067], [7.269, 6.839, 4.15], [5.225, 13.879, 6.426], [3.949, 12.17, 0.929], [8.473, 9.547, 8.355], [6.857, 12.83, 8.519], [9.989, 13.128, 6.809], [13.181, 2.619, 13.631], [6.751, 0.526, 9.862], [3.031, 13.903, 8.164], [13.892, 14.587, 6.29], [11.29, 5.259, 12.763], [3.137, 6.587, 6.139], [7.962, 14.206, 4.39], [11.337, 2.001, 9.719], [2.973, 0.218, 4.138], [5.11, 8.631, 1.413], [9.08, 11.166, 10.398], [9.716, 7.32, 11.648], [5.578, 10.152, 5.936], [6.03, 11.159, 13.019], [2.956, 10.618, 5.117], [2.733, 5.714, 9.96], [1.487, 7.56, 2.59], [0.119, 4.058, 11.943], [11.2, 12.783, 9.256], [6.231, 3.828, 10.837]]}}, "run_times": ["melt and quench on a learned NEP in LAMMPS, and an anneal on PET-MAD-S 1.6, 6 runs (100 atoms): 816 to 1,136 s each on 4 vCPUs (AMD EPYC, Intel Xeon).", "r²SCAN+rVV10 relaxation in VASP, 6 runs (100 atoms): 544 to 1,751 s each on 16 vCPUs (AMD EPYC, Intel Xeon).", "r²SCAN response to a field in VASP, 4 runs (100 atoms): 1,873 to 3,301 s each on 16 vCPUs (AMD EPYC).", "r²SCAN+rVV10 force constants in VASP, 4 runs (100 atoms): 467 to 850 s each on 16 vCPUs (AMD EPYC, Intel Xeon).", "r²SCAN+rVV10 elastic constants in VASP, 6 runs (100 atoms): 716 to 2,013 s each on 16 vCPUs (AMD EPYC, Intel Xeon).", "HSE06 levels in VASP, 4 runs (100 atoms): 177 to 261 s each on 16 vCPUs (AMD EPYC, Intel Xeon).", "r²SCAN optical spectrum in VASP, 4 runs (100 atoms): 427 to 815 s each on 16 vCPUs (AMD EPYC)."]}